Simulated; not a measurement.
{"formula": "VFe2Pt2", "space_group": "C2/m", "property": "magnetic moments under pressure", "method": {"name": "r²SCAN, from cells of slightly less and more volume with the shape and atoms relaxed, at 0 K", "program": "dft", "known_error": "In our tests of r²SCAN on three strongly magnetic metals, the net moment's fall with pressure was within 12% of the measured one in two of them, but three times too small in YFe₂, and in 29 crystals whose d ln m/d ln V was 1 or more, another meta-GGA found no magnetic order in half, and typically differed by a factor of two in the rest."}, "notes": ["The values leave out spin–orbit coupling.", "The remaining notes are on the crystal's structure and ground state.", "r²SCAN puts the magnetic metals Cr, Fe and Co too low in energy beside many of their compounds, so one that has been made can seem unstable, most of all where that element is among its competing phases.", "r²SCAN can give a metal moments that are too large, or that the real one lacks, and can choose the wrong order."], "structure": {"cell": {"a": 8.43, "b": 3.812, "c": 5.97, "beta": 133.67}, "sites": [["V", "2a", 0, 0, 0], ["Fe", "4i", 0.406, 0, 0.2069], ["Pt", "4i", 0.2071, 0, 0.6179]], "relaxed_in": "r²SCAN", "starting_structure": "a calculated one from the Alexandria database"}, "values": {"log_moment_slope_with_log_volume": 0.9, "hydrostatic_bulk_modulus_GPa": 193}, "ground_state": {"method": "r²SCAN", "program": "dft", "energy_above_hull_meV_per_atom": 71, "magnetic_order": "ferrimagnetic"}, "notes_on_the_results": {"notes": ["With 2% less and more volume (steps of 0.02 in ln V), and the shape and atoms relaxed, in the same magnetic order, the pressure changes by +4.04 and −3.67 GPa, which is a bulk modulus of 193 GPa. Each 1% of volume changes a by 0.29%, b by 0.40% and c by 0.24%, and the angles too.", "The integral of the spin density's size, which is 1.83 μB per atom, changes by −1.85% when squeezed and by +1.76% when stretched, so d ln m/d ln V is 0.90. The net moment changes by +0.010 and −0.008 μB per formula unit."]}, "run_times": {"this_property": ["r²SCAN relaxation in a fixed cell, 9 runs (5 atoms, 1,296 k-points, spin-polarised): from 24 s (1 step) to 82 s (3 steps) on 16 vCPUs (Intel Xeon), summing to 5.9 min."]}}